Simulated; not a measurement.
{"formula": "BaSrO2", "space_group": "P4/mmm", "property": "Seebeck coefficient against doping and temperature", "of": {"carriers": "electrons"}, "method": {"name": "Boltzmann equation at a constant relaxation time, on r²SCAN's bands with spin–orbit coupling", "program": "The DFT code and BoltzTraP2 26.3.1", "known_error": "In our only tests with gaps over 1 eV in r²SCAN, on three oxides and TiCoSb, whose gaps reach 2.2 eV, it fell short of all 14 measured coefficients, typically by a third."}, "notes": ["BoltzTraP2 interpolated the bands from 260 k-points that symmetry leaves distinct, and misses further points near the edges by about 1 meV.", "Each mass is that of one parabolic band with as many electrons and the same conductivity or Seebeck coefficient.", "The values without an axis are for grains of all orientations side by side.", "While one sign of carrier conducts, the coefficient depends on how the relaxation time changes with energy, and not on its length. The second set of values has scattering in proportion to the density of states, which in doped crystals missed measurements by more, nearly always falling short, and sometimes had the wrong sign.", "The highest power factor is sought among the dopings of 10¹⁷ to 10²¹ per cm³ that give the coefficient the carriers' own sign, and leave the Fermi level within 0.5 eV of the gap.", "Doping only moves the Fermi level in the static crystal's bands, which is crude at 10²¹ per cm³. Phonon drag and polarons are left out, and whether the crystal can be so doped or so heated isn't calculated.", "The remaining notes are on the crystal's structure and ground state.", "The gap in r²SCAN is typically 20 to 30% too narrow, by our tests."], "caution": "The crystal's structure or ground state is in some doubt; see the notes after the results.", "values": {"net_doping_per_cm3": [1e+18, 1e+19, 1e+20, 1e+21], "seebeck_coefficient_microvolt_per_K": {"300 K": [-511, -316, -140, -36], "600 K": [-606, -408, -218, -71], "900 K": [-659, -461, -267, -101]}, "seebeck_coefficient_with_scattering_by_density_of_states_microvolt_per_K": {"300 K": [-436, -249, -102, -23], "600 K": [-549, -353, -172, -47], "900 K": [-608, -410, -220, -70]}, "seebeck_coefficient_by_axis_microvolt_per_K": {"a": {"300 K": [-505, -311, -138, -36], "600 K": [-603, -406, -216, -70], "900 K": [-657, -460, -266, -101]}, "c": {"300 K": [-524, -328, -145, -37], "600 K": [-612, -414, -221, -72], "900 K": [-663, -465, -270, -102]}}, "conductivity_over_relaxation_time_1e18_per_ohm_m_s": {"300 K": [0.053, 0.53, 5.3, 52], "600 K": [0.053, 0.53, 5.3, 52], "900 K": [0.053, 0.53, 5.2, 51]}, "conductivity_over_relaxation_time_by_axis_1e18_per_ohm_m_s": {"a": {"300 K": [0.057, 0.56, 5.5, 52], "600 K": [0.055, 0.54, 5.4, 52], "900 K": [0.054, 0.54, 5.3, 52]}, "c": {"300 K": [0.047, 0.47, 5.0, 51], "600 K": [0.05, 0.5, 5.1, 51], "900 K": [0.051, 0.51, 5.1, 51]}}, "fermi_level_above_the_conduction_band_bottom_eV": {"300 K": [-0.08, -0.02, 0.07, 0.31], "600 K": [-0.22, -0.1, 0.03, 0.3], "900 K": [-0.39, -0.21, -0.02, 0.29]}, "conductivity_mass_in_electron_masses": {"300 K": [0.53, 0.53, 0.53, 0.54], "600 K": [0.53, 0.53, 0.53, 0.55], "900 K": [0.54, 0.54, 0.54, 0.55]}, "seebeck_mass_in_electron_masses": {"300 K": [1.1, 1.2, 1.2, 1.2], "600 K": [1.2, 1.2, 1.2, 1.2], "900 K": [1.2, 1.2, 1.2, 1.2]}, "highest_power_factor_over_relaxation_time_1e10_W_per_m_K2_s": {"300 K": 11, "600 K": 30, "900 K": 54}, "doping_at_that_power_factor_per_cm3": {"300 K": 1e+20, "600 K": 3e+20, "900 K": 6e+20}, "seebeck_coefficient_at_that_power_factor_microvolt_per_K": {"300 K": -126, "600 K": -131, "900 K": -131}, "gap_of_these_bands_eV": 2.52}, "structure": {"cell": {"a": 3.8, "c": 5.368}, "sites": [["Ba", "1a", 0, 0, 0], ["Sr", "1d", 0.5, 0.5, 0.5], ["O", "1b", 0, 0, 0.5], ["O", "1c", 0.5, 0.5, 0]], "relaxed_in": "r²SCAN", "starting_structure": "a calculated one from the Materials Project"}, "ground_state": {"method": "r²SCAN", "program": "dft", "energy_above_hull_meV_per_atom": 52, "magnetic_order": "none"}, "notes_on_the_results": {"notes": ["The bands have a gap of 2.52 eV, against a gap of 2.62 eV without spin–orbit coupling.", "Within 0.3 eV of their bottom, the conduction bands have minima at Γ (one valley), at M (one valley, 0.01 eV higher) and at M (one valley, 0.03 eV higher). Valleys with a barrier of under 15 meV between them count as one.", "The remaining notes are on the crystal's structure and ground state.", "Another structure of this formula, one from the Materials Project in space group R-3m, lies 29 meV per atom below the crystal."]}, "run_times": {"this_property": ["r²SCAN+SOC single point with band energies, 2 runs (4 atoms, 108 k-points): 27 s (bands at 60 k-points) and 28 s (bands at 72 k-points) on 4 vCPUs (Intel Xeon).", "r²SCAN+SOC single point with band energies (4 atoms, 108 k-points, bands at 160 k-points): 9 s on 16 vCPUs (Intel Xeon).", "BoltzTraP2, band interpolation and Boltzmann transport (4 atoms, 8 bands, 260 irreducible k-points): 5 s on 4 vCPUs (AMD EPYC).", "BoltzTraP2, band interpolation and search for valleys (4 atoms, 8 bands, 260 irreducible k-points): 3 s on 4 vCPUs (AMD EPYC).", "Together these used 6.6 vCPU-minutes."]}}